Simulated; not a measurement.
{"formula": "Sc2NiCu6", "space_group": "C2/m", "property": "electric field gradients and quadrupole couplings", "method": {"name": "r²SCAN", "program": "our DFT code", "known_error": "In our tests on 74 crystals, 83 quadrupole couplings of various elements lay typically 10% from the measured ones, and within 25% four times in five, though small ones can be far off."}, "notes": ["The gradients are for atoms at rest. Vzz is the tensor's principal value of largest size. A coupling is the size of eQVzz/h, for the isotope's tabulated quadrupole moment Q (Stone, IAEA, INDC(NDS)-0833, 2021). A site's number counts its element's sites in the structure's order.", "The gradient at Ni is less sure than the known error says. In our repeats of gradients over 0.3 × 10²¹ V/m² that passed our other checks, our DFT code's and VASP's sizes differed by over a quarter at 17 of 48 sites of Ni and 12 of 44 of Ir, against 4% of all others."], "caution": "Some of these results are doubtful; see the notes after them.", "structure": {"cell": {"a": 11.708, "b": 3.636, "c": 6.027, "beta": 110.13}, "sites": [["Sc", "4i", 0.4408, 0, 0.6856], ["Ni", "2a", 0, 0, 0], ["Cu", "4i", 0.1163, 0, 0.6803], ["Cu", "4i", 0.2286, 0, 0.3207], ["Cu", "4i", 0.3276, 0, 0.0033]], "relaxed_in": "r²SCAN", "starting_structure": "a calculated one from the Alexandria database"}, "values": {"sites": {"Sc": {"Vzz_1e21_V_per_m2": 1.85, "asymmetry": 0.15, "isotope": "45Sc", "quadrupole_coupling_size_MHz": 9.85, "highest_NQR_line_MHz": 2.11}, "Ni": {"Vzz_1e21_V_per_m2": -6.19, "asymmetry": 0.05, "isotope": "61Ni", "quadrupole_coupling_size_MHz": 24.2, "highest_NQR_line_MHz": 12.1}, "Cu1": {"Vzz_1e21_V_per_m2": -2.34, "asymmetry": 0.05, "Vzz_axis": "towards a neighbouring Cu", "isotope": "63Cu", "quadrupole_coupling_size_MHz": 12.4, "highest_NQR_line_MHz": 6.22}, "Cu2": {"Vzz_1e21_V_per_m2": -1.12, "asymmetry": 0.57, "Vzz_axis": "towards a neighbouring Cu", "isotope": "63Cu", "quadrupole_coupling_size_MHz": 5.98, "highest_NQR_line_MHz": 3.14}, "Cu3": {"Vzz_1e21_V_per_m2": -0.69, "asymmetry": 0.91, "Vzz_axis": "along b", "isotope": "63Cu", "quadrupole_coupling_size_MHz": 3.66, "highest_NQR_line_MHz": 2.07}}}, "ground_state": {"method": "r²SCAN", "program": "our DFT code", "energy_above_hull_meV_per_atom": 101, "magnetic_order": "none"}, "notes_on_the_results": {"notes": ["By Löwdin's projections, Cu1's d orbitals hold 9.73 electrons, and dxy + dx²−y² − (dxz + dyz)/2 − dz² is −0.01, with z along the axis of Vzz; Cu2's d orbitals hold 9.74 electrons, and dxy + dx²−y² − (dxz + dyz)/2 − dz² is −0.01, with z along the axis of Vzz; Cu3's d orbitals hold 9.75 electrons, and dxy + dx²−y² − (dxz + dyz)/2 − dz² is −0.01, with z along the axis of Vzz. These counts move charge from anions to cations, so they compare only between sites with like neighbours, and to about 0.03 electron. A positive imbalance makes Vzz more positive, but uneven p orbitals, which aren't counted, often outweigh it.", "At Sc and Ni, a coarser mesh of k-points may change the gradient by up to a quarter, or by 0.04 × 10²¹ V/m² where it is small.", "Where the asymmetry is near 1, Vzz's sign and axis say little."]}, "run_times": {"this_property": ["Our DFT code, r²SCAN single point with electric field gradients, 2 runs (9 atoms): 62 s (1,620 k-points) and 1.9 min (3,456 k-points) on 16 vCPUs (Intel Xeon).", "Our DFT code, r²SCAN single point (9 atoms, 784 k-points): 40 s on 16 vCPUs (Intel Xeon).", "Together these used 58 vCPU-minutes."]}}